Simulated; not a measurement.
{"formula": "Na2TlAlF6", "space_group": "R3", "property": "spin–orbit splittings at the band edges", "method": {"name": "r²SCAN with spin–orbit coupling", "program": "dft", "known_error": "In our tests on 11 semiconductors with no atom heavier than tellurium, r²SCAN's split-off energies were typically 5% under the measured ones (in Carrier and Wei, arXiv:cond-mat/0403409), while its gaps are usually too narrow, and its spin splittings have had only one test against measurement (Sakano et al., arXiv:1205.3005)."}, "notes": ["The bands, and so the gap, were made self-consistent with spin–orbit coupling, with no atom moved.", "Coordinates of k are in the reciprocal axes of the conventional cell.", "The remaining notes are on the crystal's structure and ground state.", "Without spin–orbit coupling, the gap in r²SCAN of a halide of Tl or Pb is typically about 10% too narrow.", "With spin–orbit coupling a gap in r²SCAN is usually too narrow, so it needn't be nearer the real one than the gap without."], "values": {"r²SCAN_gap_without_the_coupling_eV": 5.31, "r²SCAN_gap_with_the_coupling_eV": 5.07, "valence_top_at": "near k = (0.62, −0.25, 0.25)", "conduction_bottom_at": "near k = (0.03, 0, 1.5)", "valence_spin_splitting_meV": 6, "conduction_spin_splitting_meV": 19, "conduction_spin_splitting_coefficient_α_eV_Å": 0.24}, "structure": {"cell": {"a": 5.646, "c": 15.588}, "sites": [["Na", "3a", 0, 0, 0], ["Na", "3a", 0, 0, 0.4713], ["Tl", "3a", 0, 0, 0.2081], ["Al", "3a", 0, 0, 0.6708], ["F", "9b", 0.0627, 0.7818, 0.5976], ["F", "9b", 0.0812, 0.3802, 0.3987]], "relaxed_in": "r²SCAN", "starting_structure": "a calculated one from the Alexandria database"}, "ground_state": {"method": "r²SCAN", "program": "dft", "energy_above_hull_meV_per_atom": 64, "magnetic_order": "none"}, "notes_on_the_results": {"notes": ["Without the coupling, neither edge is a threefold level that lies clear of the other bands, so no split-off energy is given.", "Spins at the valence edge: the band's two branches lie 6.0 meV apart. The edge is a valley away from the k-points at which time reversal makes them meet, so it has no linear coefficient.", "Spins at the conduction edge: the band's two branches lie 19 meV apart. The edge lies 0.040 Å⁻¹ from the zone-boundary point k = (0, 0, 1.5), where time reversal makes them meet, and 4.2 meV lower than the band there. Near that point they part by 2αk, with a linear coefficient α of 0.24 eV Å across [0 0 1] and next to nothing along it. The spins circle round the point at right angles to k, in Rashba's pattern. Their component along any one axis makes up at most 50% of their squared length, with each direction of k weighted by its splitting squared. Rashba's pattern makes up 100% of the spins' squared length, with the same weights."]}, "run_times": {"this_property": ["r²SCAN+SOC single point with band energies (10 atoms, 4×4×4 k-mesh, with a search for the band edges over many further k-points): 12 s on 16 vCPUs (Intel Xeon)."]}}